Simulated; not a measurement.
{"formula": "MgMn4O8", "space_group": "Pc", "property": "band gap and magnetic moments under pressure", "method": {"name": "r²SCAN+U (U = 1.7 eV on Mn), from cells of slightly less and more volume with the shape and atoms relaxed, at 0 K", "program": "dft", "known_error": "In our tests of r²SCAN on nine mostly stiff crystals without moments, the gap's dE/d ln V was on average 1.0 eV from the measured one and its dE/dP 7 meV per GPa, though a soft crystal's error per GPa can be many times that, and those tests say nothing of a magnet's slopes."}, "notes": ["The remaining notes are on the crystal's structure and ground state.", "In our tests on oxides, the gap in r²SCAN with a U missed measured ones by 0.5 eV on average, and was about as often too wide as too narrow.", "r²SCAN+U can choose the wrong magnetic order, or give one to a crystal that really has none."], "caution": "The crystal's structure or ground state is in some doubt; see the notes after the results.", "values": {"gap_slope_with_pressure_meV_per_GPa": -7.6, "gap_slope_with_log_volume_eV": 1.02, "least_direct_gap_slope_with_log_volume_eV": 1.03, "log_moment_slope_with_log_volume": 0.31, "hydrostatic_bulk_modulus_GPa": 135}, "structure": {"cell": {"a": 5.952, "b": 5.969, "c": 9.996, "beta": 126.25}, "sites": [["Mg", "2a", 0, 0.2465, 0], ["Mn", "2a", 0.1433, 0.244, 0.3782], ["Mn", "2a", 0.6355, 0.0067, 0.1176], ["Mn", "2a", 0.6363, 0.2344, 0.3779], ["Mn", "2a", 0.6335, 0.4865, 0.6274], ["O", "2a", 0.4109, 0.4445, 0.39], ["O", "2a", 0.4128, 0.2291, 0.1361], ["O", "2a", 0.4198, 0.23, 0.6122], ["O", "2a", 0.4334, 0.0071, 0.3902], ["O", "2a", 0.8483, 0.4769, 0.3656], ["O", "2a", 0.8538, 0.2083, 0.6079], ["O", "2a", 0.8646, 0.2581, 0.1386], ["O", "2a", 0.8724, 0.0269, 0.3602]], "relaxed_in": "r²SCAN+U (U = 1.7 eV on Mn)", "starting_structure": "a calculated one from the Alexandria database"}, "ground_state": {"method": "r²SCAN+U", "program": "dft", "energy_above_hull_meV_per_atom": 61, "band_gap_eV": 0.8, "magnetic_order": "ferrimagnetic", "kind_of_order_is_decided_in_this_method": false}, "notes_on_the_results": {"notes": ["With 2% less and more volume (steps of 0.02 in ln V), and the shape and atoms relaxed, in the same magnetic order, the pressure changes by +2.80 and −2.59 GPa, which is a bulk modulus of 135 GPa. Each 1% of volume changes a by 0.34%, b by 0.34% and c by 0.31%, and the angles too.", "The r²SCAN+U gap changes by −21 meV when squeezed and by +20 meV when stretched, so dE/d ln V is 1.02 eV and dE/dP is −7.6 meV per GPa.", "The least direct gap changes by −22 meV when squeezed and by +19 meV when stretched, so its dE/d ln V is 1.03 eV and its dE/dP is −7.7 meV per GPa.", "The integral of the spin density's size, which is 1.13 μB per atom, changes by −0.61% when squeezed and by +0.64% when stretched, so d ln m/d ln V is 0.31. The net moment doesn't change.", "The remaining notes are on the crystal's structure and ground state.", "Another structure of this formula, one from the Materials Project in space group R-3m, lies 10 meV per atom below the crystal.", "The magnetic order is undecided, since the lowest states are too close to rank with confidence.", "The gap depends on the order: in r²SCAN+U and on the same k-points, another state, with opposed spins and no net moment, has a gap that is 0.39 eV wider.", "In its magnetic order, a distortion shifts atoms by up to 0.01 Å, which is averaged out in the structure that is given."]}, "run_times": {"this_property": ["r²SCAN+U relaxation in a fixed cell, 9 runs (26 atoms, 150 k-points, spin-polarised): from 88 s (2 steps) to 4.9 min (7 steps) on 16 vCPUs (AMD EPYC), summing to 32 min.", "r²SCAN+U single point with band energies, 3 runs (26 atoms, 150 k-points, bands at 38 k-points, spin-polarised): 64 to 70 s each on 16 vCPUs (AMD EPYC), summing to 3.3 min.", "Together these used 9.3 vCPU-hours."]}}